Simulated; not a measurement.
{"formula": "Ca2Pd5Ge2", "space_group": "P4/mmm", "property": "relaxed structure and formation energy", "method": {"name": "r²SCAN", "program": "dft", "known_error": "On alloys and other crystals with few anions or none in our tests, it missed measured formation enthalpies by 0.05 eV per atom and volumes by 1.5% on average. Its competing phases and elements may have used any of our builds. Put on one zero, their energies agreed within 0.13 meV per atom in nine of ten, but about one magnetic run in fifty ended in another state."}, "notes": ["A learned potential took the relaxation's first steps, and DFT finished it. No distortion of lower symmetry was looked for, except any that an order of spins or orbitals brings, so the crystal may be unstable against one.", "The hull is built from a list of measured and predicted phases of these elements, in the same method. Most of those were relaxed by a learned potential and then loosely by DFT, which in a few left the potential's cell as it was.", "In our tests the cohesive energies of 22 transition metals missed by 0.4 eV per atom on average, and a compound carries its elements' errors in proportion.", "The states at the Fermi level are averaged over about 0.1 eV.", "A label such as Ca1 counts that element's sites, in the structure's order.", "The formation energy is relative to fcc Ca, fcc Pd (ferromagnetic in r²SCAN, unlike the real metal; the moments lower that metal by about 10 meV per Pd atom) and diamond Ge.", "Our list of phases has no other structure of this formula, so none was compared."], "values": {"formation_energy_eV_per_atom": -0.708, "energy_above_hull_meV_per_atom": 42, "cohesive_energy_eV_per_atom": 4.31, "band_gap_eV": 0.0, "states_at_fermi_level_per_eV_per_atom": 0.5, "unenhanced_sommerfeld_coefficient_mJ_per_K2_per_mol_of_atoms": 1.17, "density_g_per_cm3": 7.78, "volume_Å3_per_atom": 17.98, "magnetic_order": "none", "dimensions_of_bonding": 3, "is_polar": false, "nearest_neighbours_Å": {"Pd–Ge": 2.44, "Ca–Pd": 2.93, "Pd–Pd": 2.93, "Ca–Ge": 3.25}, "neighbours": {"Ca1": "12 Pd (8 at 2.93 and 4 at 2.99 Å) [cuboctahedron]", "Ca2": "8 Ge at 3.25 Å and 8 Pd at 3.26 Å", "Pd1": "8 Pd at 2.93 Å, 4 Ca at 2.99 Å and 2 Ge at 3.24 Å", "Pd2": "2 Ge at 2.44 Å (121° apart), 4 Ca (2 at 2.93 and 2 at 3.26 Å) and 6 Pd (2 at 2.93 and 4 at 2.99 Å)", "Ge": "5 Pd (4 at 2.44 and 1 at 3.24 Å), 1 Ge at 2.54 Å and 4 Ca at 3.25 Å"}, "lowest_mixture_of_other_formulas": [{"formula": "CaPd2Ge", "space_group": "Pnma", "share_of_atoms": 0.635, "formation_energy_eV_per_atom": -0.793, "structure_is_from": "Alexandria"}, {"formula": "Ca2Pd9Ge3", "space_group": "C2/c", "share_of_atoms": 0.222, "formation_energy_eV_per_atom": -0.659, "structure_is_from": "Alexandria"}, {"formula": "Ca2Pd6Ge", "space_group": "R-3m", "share_of_atoms": 0.143, "formation_energy_eV_per_atom": -0.7, "structure_is_by_analogy": true}], "energy_above_that_mixture_meV_per_atom": 42}, "structure": {"cell": {"a": 4.234, "c": 9.025}, "sites": [["Ca", "1a", 0, 0, 0], ["Ca", "1b", 0, 0, 0.5], ["Pd", "1c", 0.5, 0.5, 0], ["Pd", "4i", 0, 0.5, 0.2252], ["Ge", "2h", 0.5, 0.5, 0.3591]], "relaxed_in": "r²SCAN", "before_relaxation": {"source": "a calculated one from the Alexandria database", "space_group": "P4/mmm", "cell": {"a": 4.336, "c": 8.871}, "sites": [["Ca", "1a", 0, 0, 0], ["Ca", "1b", 0, 0, 0.5], ["Pd", "1c", 0.5, 0.5, 0], ["Pd", "4i", 0, 0.5, 0.2255], ["Ge", "2h", 0.5, 0.5, 0.357]]}}, "notes_on_the_results": {"notes": ["No lower state came from starting with parallel or opposed spins."]}, "run_times": {"relaxation_and_ground_state": ["The learned potential PET-MAD, first guess at the structure, which DFT may not use (9 atoms): 17 s on 4 vCPUs (AMD EPYC).", "r²SCAN single point, 11 runs: from 6 s (9 atoms, 196 k-points, light settings) to 24 s (18 atoms, 98 k-points, spin-polarised, light settings) on 4 vCPUs (AMD EPYC), summing to 2.5 min.", "r²SCAN relaxation (9 atoms, 216 k-points, 5 steps): 15 s on 4 vCPUs (AMD EPYC).", "r²SCAN relaxation (9 atoms, 576 k-points, 4 steps): 9 s on 16 vCPUs (AMD EPYC).", "r²SCAN single point with band energies (9 atoms, 294 k-points, bands at 144 k-points): 9 s on 16 vCPUs (AMD EPYC).", "Together these used 17 vCPU-minutes."]}}